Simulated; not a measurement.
{"formula": "Li2Fe2SiO6", "space_group": "C222", "property": "band gap", "method": {"name": "HSE06, without phonons or spin–orbit coupling", "program": "dft", "known_error": "In our tests on 44 magnetic insulators of 3d metals, HSE06 missed the measured gap, mostly an edge of absorption, by 0.7 eV on average, and was usually too wide."}, "notes": ["Whether the gap is direct is judged in the zone of the magnetic cell, which is twice as large as the crystal's primitive cell and folds its bands.", "Excitations within a partly filled d shell can absorb light far below this gap.", "The remaining notes are on the crystal's structure and ground state.", "r²SCAN+U can choose the wrong magnetic order, or give one to a crystal that really has none."], "values": {"band_gap_eV": 4.47, "gap_type": "indirect", "least_direct_gap_eV": 4.54, "sizes_of_the_largest_moments_within_atomic_spheres_μB": {"Fe": 3.79, "O": 0.11}}, "structure": {"cell": {"a": 5.276, "b": 9.555, "c": 6.008}, "sites": [["Li", "4i", 0, 0, 0.2828], ["Fe", "4k", 0.25, 0.25, 0.331], ["Si", "2b", 0, 0.5, 0], ["O", "4h", 0, 0.1651, 0.5], ["O", "8l", 0.1901, 0.4087, 0.155]], "relaxed_in": "r²SCAN+U (U = 2.5 eV on Fe)", "starting_structure": "a calculated one from the Alexandria database"}, "ground_state": {"method": "r²SCAN+U", "program": "dft", "energy_above_hull_meV_per_atom": 96, "band_gap_eV": 3.37, "magnetic_order": "antiferromagnetic"}, "run_times": {"this_property": ["HSE06 single point with band energies (22 atoms, 24 k-points, bands at 2 k-points, spin-polarised): 56 s on 16 vCPUs (Intel Xeon)."]}}